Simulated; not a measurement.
{"formula": "La2BiF11", "space_group": "Ibam", "property": "elastic stiffness", "method": {"name": "r²SCAN, from the stresses under small strains with the atoms relaxed, at 0 K", "program": "dft", "known_error": "In our tests of r²SCAN on semiconductors and insulators without moments, the bulk modulus was typically 6% from the measured one (167 crystals), and the shear modulus 4%, mostly too high (57)."}, "notes": ["The values leave out spin–orbit coupling.", "The remaining notes are on the crystal's structure and ground state.", "The gap of a halide in r²SCAN is typically 25 to 35% too narrow, by our tests."], "caution": "Some of these results are doubtful; see the notes after them.", "values": {"bulk_modulus_GPa": null, "shear_modulus_GPa": null, "young_modulus_GPa": null, "poisson_ratio": null, "elastically_stable": null, "elastic_constants_GPa": null, "density_g_per_cm3": 4.65}, "structure": {"cell": {"a": 8.489, "b": 10.727, "c": 10.908}, "sites": [["La", "8j", 0.1418, 0.3175, 0], ["Bi", "4a", 0, 0, 0.25], ["F", "4d", 0.5, 0, 0], ["F", "8j", 0.1257, 0.7168, 0], ["F", "16k", 0.0857, 0.1558, 0.1514], ["F", "16k", 0.1909, 0.062, 0.3566]], "relaxed_in": "r²SCAN", "starting_structure": "a calculated one from the Alexandria database"}, "ground_state": {"method": "r²SCAN", "program": "dft", "energy_above_hull_meV_per_atom": 93, "magnetic_order": "none"}, "notes_on_the_results": {"notes": ["A strain of about 1% moves atoms by up to 0.60 Å, too far for the stresses to be taken as linear in it, so there are no reliable elastic constants. The crystal is very soft along that motion, or unstable. Atoms of the site F2, counting that element's sites in the structure's order, move furthest, one of them roughly along c, under the strain ε₂ = −1%, ε₅ = +1.5% (x along a and y in the plane of a and b).", "A linear fit to the stresses all the same gives, in GPa, C₁₁ = 91.0, C₁₂ = 17.6, C₁₃ = 13.2, C₂₂ = 77.1, C₂₃ = 35.1, C₃₃ = 72.2, C₄₄ = 5.4, C₅₅ = 21.2, C₆₆ = 41.5 (atoms relaxed under strains of about 1%, x along a and y in the plane of a and b). Hill's mean of those gives a bulk modulus of 41.3 GPa and a shear modulus of 20.1 GPa. These numbers may be far off, and don't count as results."]}, "run_times": {"this_property": ["r²SCAN relaxation in a fixed cell for the elastic constants, 6 runs (28 atoms, 45 k-points): from 32 s (6 steps) to 71 s (8 steps) on 16 vCPUs (Intel Xeon), summing to 5.0 min."]}}